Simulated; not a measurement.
{"formula": "ScGaBr4", "space_group": "C2/m", "property": "one free layer's structure and bands, and the energy to peel it off the crystal", "method": {"name": "r²SCAN+rVV10, with HSE06 for the gap that is marked so", "program": "dft", "known_error": "In our tests its exfoliation energies lay within the wide scatter of measurements for three crystals and 35% under the one measurement for a fourth, the gaps of 11 monolayers were on average a fifth narrower than tunnelling spectra give on a substrate (which itself narrows them), and the ionisation energies of three dichalcogenides were within 0.15 eV of the usual values on a substrate, so that with the narrow gaps their affinities came out 0.4 to 0.6 eV too large, while wide-gap BN's ionisation energy was 1.5 eV too small. Those tests were all without HSE06."}, "notes": ["X lies along the layer's a, and Y along its b.", "The layer's values leave out spin–orbit coupling.", "The shortest contact between the crystal's layers is Br–Br.", "The layer was relaxed with about 14 Å of vacuum between its images, keeping its symmetry, and wasn't tested for distortions or unstable vibrations. Its cell is converged to about 0.3% by its stress, with any steps made between relaxations in fixed cells.", "The space group and the ground state are the bulk crystal's, as are the sizes of the errors in the later notes, though their warnings about the method hold for the layer too.", "The remaining notes are on the crystal's structure and ground state.", "The gap of a halide in r²SCAN+rVV10 is typically 25 to 35% too narrow, by our tests."], "caution": "Some of these results are doubtful; see the notes after them.", "structure": {"free_layer": {"layer_group_in_its_standard_setting": "p2/m11", "cell": {"a": 3.93, "b": 7.606, "gamma": 90.0}, "columns": ["element", "x", "y", "height_Å"], "atoms": [["Sc", 0.0, 0.0, 0.0], ["Ga", 0.5, 0.5, 0.0], ["Br", 0.0, 0.274, -1.541], ["Br", 0.5, 0.8574, -1.508], ["Br", 0.5, 0.1426, 1.508], ["Br", 0.0, 0.726, 1.541]], "relaxed_in": "r²SCAN+rVV10"}, "bulk_crystal": {"cell": {"a": 14.05, "b": 3.941, "c": 7.621, "beta": 120.01}, "sites": [["Sc", "2a", 0, 0, 0], ["Ga", "2d", 0, 0.5, 0.5], ["Br", "4i", 0.1225, 0, 0.8364], ["Br", "4i", 0.3743, 0, 0.7441]], "relaxed_in": "r²SCAN+rVV10", "starting_structure": "a calculated one from the Alexandria database"}}, "values": {"exfoliation_energy_meV_per_Å2": 10.5, "exfoliation_energy_meV_per_atom": 52, "exfoliation_energy_from_a_better_stacking_meV_per_Å2": 10.7, "layer_band_gap_eV": 1.5, "layer_gap_is_direct": null, "layer_least_direct_gap_eV": 1.5, "layer_least_direct_gap_at": "Y", "layer_band_gap_hse06_eV": 2.21, "layer_ionisation_energy_eV": 5.95, "layer_electron_affinity_eV": 4.45, "layer_magnetic_order": "none", "layer_thickness_between_outermost_nuclei_Å": 3.08, "layer_strain_when_freed_percent": {"least": -0.3, "greatest": -0.2}, "layer_spacing_in_the_crystal_Å": 6.08, "shortest_contact_between_layers_Å": 3.74}, "ground_state": {"method": "r²SCAN+rVV10", "program": "dft", "energy_above_hull_meV_per_atom": 88, "magnetic_order": "none"}, "notes_on_the_results": {"notes": ["By an estimate from runs of rigid layers, the crystal would gain 0.2 meV/Å² by sliding its layers to another stacking.", "The layer's gap comes out indirect, with its valence top at Y and its conduction bottom at Γ, but by under 0.1 eV, too little for the method to settle.", "In HSE06, by the DFT code, at the same positions and without spin–orbit coupling, the layer's gap is 2.21 eV, direct or nearly so. The crystal's gap in HSE06 is 2.00 eV."]}, "run_times": {"this_property": ["r²SCAN+rVV10 single point, 9 runs (6 atoms): from 5 s (90 k-points) to 19 s (18 k-points, cell with vacuum) on 4 vCPUs (Intel Xeon), summing to 1.7 min.", "r²SCAN+rVV10 relaxation in a fixed cell, 4 runs (6 atoms, 18 k-points, cell with vacuum, 4 steps): 9 to 10 s each on 4 vCPUs (Intel Xeon), summing to 39 s.", "r²SCAN+rVV10 single point with band energies (6 atoms, 18 k-points, bands at 54 k-points, cell with vacuum): 13 s on 16 vCPUs (Intel Xeon).", "r²SCAN+rVV10 single point with band energies (6 atoms, 18 k-points, bands at 43 k-points, cell with vacuum): 17 s on 4 vCPUs (Intel Xeon).", "HSE06 single point with band energies (6 atoms, 30 k-points, bands at 7 k-points): 39 s on 32 vCPUs (Intel Xeon).", "HSE06 single point with band energies (6 atoms, 108 k-points, bands at 3 k-points): 19 s on 16 vCPUs (Intel Xeon).", "Together these used 40 vCPU-minutes."]}}